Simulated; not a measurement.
{"formula": "AgCdInS3", "space_group": "Cm", "property": "core-level binding energy in X-ray photoemission", "of": {"line": "Ag 3d5/2"}, "method": {"name": "HSE06 without the valence electrons' spin–orbit coupling, with a core electron taken out of one atom in a supercell of 36 atoms, and the valence electrons relaxed (ΔSCF)", "program": "dft", "known_error": "In our tests without moments, this calculation in HSE06 put 15 measured lines of elements past Ti too low by 0.4 to 2.8 eV, so only differences between one element's crystals should be set against measurements."}, "notes": ["The hole leaves the supercell charged. The DFT code adds 0.33 eV for its periodic images, with the electrons' permittivity of 6.3 to 6.4 that it gives in r²SCAN.", "Counted from the valence band's top, an energy tells as much of that top as of the atom's charge, and a spectrum that is counted from the Fermi level would lie higher.", "The energies are the calculation's own, with no measured line to set their scale. In the supercell, the DFT code's search for a lower state of the electrons was off. Satellites, vibrations and surfaces are left out.", "The remaining notes are on the crystal's structure and ground state.", "r²SCAN+rVV10 puts Cu's and Ag's filled d levels too high, so such a compound's gap is typically 0.6 to 1.1 eV too narrow, and can close."], "values": {"binding_energy_from_the_valence_band_top_eV": 364.92, "counted_from": "the valence band's top"}, "structure": {"cell": {"a": 13.647, "b": 4.076, "c": 5.87, "beta": 115.59}, "sites": [["Ag", "2a", 0, 0, 0], ["Cd", "2a", 0.3358, 0, 0.3373], ["In", "2a", 0.6627, 0, 0.6511], ["S", "2a", 0.167, 0, 0.9073], ["S", "2a", 0.5004, 0, 0.2547], ["S", "2a", 0.829, 0, 0.5848]], "relaxed_in": "r²SCAN+rVV10", "starting_structure": "a calculated one, made by putting other elements into a structure from the Materials Project or the Crystallography Open Database and relaxing it with the learned potential PET-OMat"}, "ground_state": {"method": "r²SCAN+rVV10", "program": "dft", "energy_above_hull_meV_per_atom": 20, "magnetic_order": "none"}, "notes_on_the_results": {"notes": ["The same calculation in plain r²SCAN gives 367.62 eV. Part of that difference is the core's own, and alike in all of the element's crystals."]}, "run_times": {"this_property": ["HSE06 single point (6 atoms, 60 k-points): 18 s on 16 vCPUs (AMD EPYC).", "r²SCAN DFPT permittivity and Born charges with their ground state (6 atoms, 243 k-points, further k-points of its own for the field's response): 45 s on 16 vCPUs (AMD EPYC).", "pydefect, image-charge correction: 2 s on 4 vCPUs (AMD EPYC).", "HSE06 ΔSCF core-level binding energy from a ground state and a spin-polarised core-hole run (36 atoms, 9 k-points): 23 min on 16 vCPUs (AMD EPYC).", "r²SCAN+rVV10 single point (6 atoms, 54 k-points): 8 s on 4 vCPUs (AMD EPYC).", "r²SCAN single point (6 atoms, 54 k-points): 9 s on 4 vCPUs (AMD EPYC).", "r²SCAN ΔSCF core-level binding energy from a ground state and a spin-polarised core-hole run (36 atoms, 9 k-points): 45 s on 16 vCPUs (AMD EPYC).", "Together these used 6.7 vCPU-hours."]}}